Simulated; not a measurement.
{"fragment": "Me-amd", "formula": "C4H9N2", "covered_by": "Al*, 16 in the cell, or 10.9 a nm²", "abbreviations": {"Me-amd": "N,N'-dimethylacetamidinate, C4H9N2"}, "face": "θ-CuAl₂(001)", "about": "Part of a network of reactions for the thermal atomic layer deposition of CuAl2 on itself. The slab was cut from the crystal at rev-vdW-DF2's lattice (a = 6.044, c = 4.870 Å), and is 7.1 Å thick, with its lowest 55% of atoms held and Al outermost. In rev-vdW-DF2 it had the lowest surface energy of 29 endings of 9 low-index faces that aren't polar, each in its smallest cell, at chemical potentials midway between those of the film's equilibria with its two neighbouring solids. In rev-vdW-DF2's tests of this slab with Cl, CO and an adatom, a finer k-mesh than the energies' moved an energy of adsorption by up to 0.07 eV (5.8%), a wider cell (where the site was the same) by 0.02 eV (1.8%), and more held layers by 0.10 eV (8.0%), where the percentages are of those energies' mean size. The film is taken to be this form of the crystal, though it may grow in another, or be amorphous.", "method": "Plane-wave PAW DFT in our DFT code. rev-vdW-DF2 made the structures and vibrations, from starts that learned potentials proposed, and r²SCAN+rVV10, optB88-vdW and RPBE are single points on those structures. optB88-vdW is close kin to rev-vdW-DF2, so their agreement shows little. RPBE has no dispersion, so it binds large fragments too weakly, to the slab and to each other. A star marks what is adsorbed. Energies are electronic, with no zero-point energy unless they say so. PET-MAD ran with D3 dispersion. The slab is Al64Cu24, with its lowest 48 atoms held, in a cell of 1.46 nm² by 27.5 Å, with a dipole correction. Its k-mesh is 3×3 for structures and 3×3 for energies, which are extrapolated from a Gaussian smearing of 0.2 eV. Each energy had a search for lower electronic states. rev-vdW-DF2's also tested for a magnet, and the other methods have spin only where it found one. In a bond or a structure the slab's atoms are marked (s) and the layer's (l), and z is from the slab's highest atom under the layer alone. Atoms count as bonded within 1.22 times the sum of their covalent radii plus 0.1 Å, and hollows of different stacking aren't told apart. Wavenumbers are with the slab held still, so by the reduced mass the stretch of a bond to one of its atoms is too low, by up to about half where that atom is much the lighter. The layer is held still too, so the stretch of a heavy atom's bond to one of its light atoms can be several times too low. The layer serves as the surface. Its atoms stay near their places in the lowest arrangement found in which all touch the slab, and none of the slab's moves by over about 1.8 Å. Each energy is taken against that layer alone. Whatever the equation names is added to the whole layer. Whether such a layer would form, or last at a process's temperature, isn't tested here.", "the_layer_alone_in_rev-vdW-DF2": {"copies_by_their_bonds": {"Al to 4 Al and 1 Cu": 8, "Al to 2 Al": 4, "Al to 1 Al": 2, "Al to 3 Al": 2}, "contacts_of_bonding_length_between_copies": {"Al–Al": 25}}, "known_errors": ["Against 9 binding energies of H, O and small molecules on Ru, Rh and Ir, derived from measurements, the mean absolute error was 0.33 eV (29% of the mean size) in rev-vdW-DF2, 0.49 (43%) in r²SCAN+rVV10, 0.33 (29%) in optB88-vdW and 0.29 (25%) in RPBE. In rev-vdW-DF2, all of them were too strong. RPBE's error is mostly that of NH₃ and two alkanes, which it binds too weakly or not at all. In rev-vdW-DF2, 7 differences between them of over 0.2 eV (0.61 on average) were 25% off, and 100% had the right sign. So rev-vdW-DF2 missed our pass mark (0.2 eV and 25%, with differences under 50% off and 85% right in sign). Trends between faces are barely tested. No measured case had a halogen, a precursor or a large ligand, or was on Mo or a compound.", "That check is of clean faces. Among spectators only two values were checked, water's binding among O on Ru and CO's barrier to burning among O on Rh (with 0.44 of a layer, against the measured 0.5), and the mean absolute error was 0.18 eV (20% of the mean size) in rev-vdW-DF2, 0.33 (37%) in r²SCAN+rVV10, 0.18 (21%) in optB88-vdW and 0.27 (30%) in RPBE. These are too few for a pass.", "A lower arrangement may exist. A fragment that is no step's reactant has seldom had such a start.", "Of 161 random states and tops on covered faces, a search twice as long from another seed found one lower by over 0.1 eV for 29 (18%), by 1.12 eV at most, and only a higher one for 25. It found one for 1 of the 2 that had none.", "In 14 random cases with no spin in the narrower cells, VASP's r²SCAN+rVV10 gave the saddles' heights over their two ends within 0.008 eV of this program's on average (1.0% of their mean size), and 0.04 eV at worst."], "search": "The learned potential PET-MAD relaxed 112 starts, and then 96 changes to the lowest. Another learned potential relaxed the lowest again, with more starts. DFT relaxed 5 of the proposed structures.", "reaction": "4 CH4(g) + 2 NH3(g) → Me-amd* + 6.5 H2(g)", "its_energy_eV": {"covered": {"rev-vdW-DF2": 2.4, "r²SCAN+rVV10": 2.72, "optB88-vdW": 2.22, "RPBE": 4.11, "range": "1.89 eV, 66% of their mean size (0.50 eV without RPBE)", "signs": "agree"}, "clean": {"rev-vdW-DF2": 2.38, "r²SCAN+rVV10": 2.89, "optB88-vdW": 2.18, "RPBE": 4.07}}, "rise_from_the_clean_face_eV": {"rev-vdW-DF2": 0.01, "r²SCAN+rVV10": -0.17, "optB88-vdW": 0.04, "RPBE": 0.04, "range": "0.21 eV, of values near zero (0.21 eV without RPBE)", "signs": "differ"}, "in_rev-vdW-DF2": {"bonded": "N to 1 Al (×2)", "bonded_on_the_clean_face": "N to 1 Al (×2)", "bonds_to_the_slab_Å": {"N5–Al(l)": [1.93], "N11–Al(l)": [1.93]}, "own_bonds_Å": {"C1–N5": 1.47, "N5–C6": 1.33, "C6–C7": 1.51, "C6–N11": 1.35, "N11–C12": 1.47}, "bader_charge_e": -0.94, "bader_charges_e": {"C1": 0.31, "N5": -1.38, "C6": 1.03, "C7": 0.01, "N11": -1.38, "C12": 0.31}, "work_function_eV": {"the_layer_alone": 4.33, "with_it": 3.44}, "structure_Å": "C1 0.00 0.00 4.93; H2 0.16 0.33 5.96; H3 -0.42 -1.02 4.92; H4 -0.76 0.66 4.48; N5 1.23 0.10 4.13; C6 2.33 -0.52 4.56; C7 2.28 -1.28 5.86; H8 1.32 -1.79 5.97; H9 2.39 -0.60 6.72; H10 3.08 -2.03 5.91; N11 3.47 -0.48 3.85; C12 4.71 -0.90 4.54; H13 4.84 -1.99 4.55; H14 5.57 -0.47 4.01; H15 4.74 -0.52 5.57; Al(l) 0.92 0.97 2.43; Al(l) 3.70 -0.08 1.98"}, "run_times": ["a search for a fragment's layers with the learned potential PET-MAD (116 atoms): 3,541 s on 16 vCPUs (AMD EPYC).", "anneals by molecular dynamics, and relaxations with a learned potential, and not DFT (104 atoms): 121 s on one shared H100.", "relaxations with a learned potential, and not DFT, 2 runs (104 to 119 atoms): 1 to 35 s each on one shared H100.", "rev-vdW-DF2 relaxation of a slab in our DFT code, 10 runs (104 to 119 atoms): 70 to 738 s each on 16 vCPUs (AMD EPYC, Intel Xeon).", "rev-vdW-DF2 single point on a slab in our DFT code, with a search for lower electronic states, 4 runs (104 to 119 atoms): 44 to 460 s each on 16 vCPUs (AMD EPYC).", "a search for a fragment's poses with the learned potential PET-MAD (119 atoms): 1,577 s on 16 vCPUs (Intel Xeon).", "r²SCAN+rVV10 single point on a slab in our DFT code, with a search for lower electronic states, 2 runs (104 to 119 atoms): 231 to 329 s each on 16 vCPUs (Intel Xeon).", "optB88-vdW single point on a slab in our DFT code, with a search for lower electronic states, 2 runs (104 to 119 atoms): 81 to 130 s each on 16 vCPUs (Intel Xeon).", "RPBE single point on a slab in our DFT code, with a search for lower electronic states, 2 runs (104 to 119 atoms): 71 to 89 s each on 16 vCPUs (Intel Xeon).", "rev-vdW-DF2 force constants of an adsorbate by finite differences in our DFT code, 3 runs (119 atoms): 911 to 2,293 s each on 16 vCPUs (AMD EPYC, Intel Xeon)."]}